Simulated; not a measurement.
{"formula": "LaScCu2Si2", "space_group": "P-3m1", "property": "surface energy and work function", "of": {"face": "(0 0 0 1)", "termination": "half a plane of La, with Si at 2.10 Å beneath it as cut"}, "method": {"name": "r²SCAN on a slab", "program": "dft", "known_error": "In our r²SCAN tests, work functions were 0.2 eV too low on average and up to 0.7 (37 faces of 16 crystals), and five elements' mean surface energies within 21% of measurement; compounds' are untested."}, "notes": ["The surface stress is rough: in our test on one face of a metal, it went from 0.8 to 1.9 N/m with the mesh and the thickness.", "The cut leaves half of one plane on each side, and a face that ends in a whole plane can have very different values.", "The cut breaks 20.1 La–Cu (3.33 Å), 20.1 La–Si (3.19 Å) and 6.7 La–Sc (3.69 Å) bonds per nm², for the two new faces together.", "The slab is bare and stoichiometric. A learned potential (PET-OMat) chose its cut and starting positions, from which r²SCAN relaxed it. A reconstruction may have been missed, and no other thickness was tried."], "caution": "Some of these results are doubtful; see the notes after them.", "structure": {"cell": {"a": 4.153, "c": 7.378}, "sites": [["La", "1a", 0, 0, 0], ["Sc", "1b", 0, 0, 0.5], ["Cu", "2d", "1/3", "2/3", 0.3136], ["Si", "2d", "1/3", "2/3", 0.7158]], "relaxed_in": "r²SCAN", "starting_structure": "a calculated one from the Alexandria database", "slab": {"atoms": 24, "thickness_A": 14.8, "surface_cell": {"a": 4.15, "b": 7.19, "gamma": 90.0}}}, "values": {"surface_energy_J_per_m2": 1.47, "work_function_eV": 2.05, "tensile_surface_stress_averaged_over_directions_N_per_m": 1.4, "outer_atoms_move_out_from_slab_middle_A": {"La": -0.29}}, "ground_state": {"method": "r²SCAN", "program": "dft", "energy_above_hull_meV_per_atom": 0, "magnetic_order": "none"}, "notes_on_the_results": {"notes": ["Those differ slightly, which adds to the error of any difference between the runs, and can by itself fail a check.", "Another cut of this face gives 1.53 J/m², as the mean of its two sides."]}, "run_times": {"this_property": ["The learned potential PET-OMat, first guess at the structure, which DFT may not use (6 atoms): 7 s on 4 vCPUs (AMD EPYC).", "The learned potential PET-OMat, screening and relaxations of candidate slabs, 3 runs (at most 112 atoms): from 21 s (1 face) to 2.8 min (12 faces) on 16 vCPUs, summing to 3.8 min.", "r²SCAN relaxation in a fixed cell, 3 runs (cell with vacuum, 5 steps): from 45 s (12 atoms, 81 k-points) to 3.0 min (30 atoms, 36 k-points) on 4 vCPUs, summing to 5.4 min.", "r²SCAN relaxation in a fixed cell, 2 runs (cell with vacuum): 34 s (24 atoms, 45 k-points, 5 steps) and 1.8 min (48 atoms, 25 k-points, 6 steps) on 16 vCPUs (Intel Xeon).", "r²SCAN single point, 6 runs: from 10 s (6 atoms, 1,764 k-points) to 6.0 min (30 atoms, 84 k-points, cell with vacuum) on 4 vCPUs, summing to 16 min.", "r²SCAN single point, 3 runs: from 29 s (12 atoms, 1,064 k-points) to 50 s (24 atoms, 112 k-points, cell with vacuum) on 16 vCPUs, summing to 2.1 min.", "r²SCAN single point (24 atoms, 112 k-points, cell with vacuum): 7.7 min on 4 vCPUs (Intel Xeon 6975P-C).", "Together these used 4.1 vCPU-hours.", "These runs were for 5 cuts of its faces together."]}}